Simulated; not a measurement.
{"formula": "Ca16Mg12Ga", "space_group": "Cm", "property": "plasma frequency and Fermi velocity", "method": {"name": "r²SCAN", "program": "The DFT code and BoltzTraP2 26.3.1", "known_error": "In our tests on 28 metals, its plasma frequencies missed the measured ones by 13% in the median and were mostly too high, most of all in the magnets Fe and FeSn, at 1.7 and 2.6 times the measured."}, "notes": ["BoltzTraP2 interpolated the bands from 3408 irreducible k-points. The sums over the Fermi surface are at 300 K, without spin–orbit coupling. The plasma frequency is Drude's, unscreened. All electrons are taken to have one mean free path λ, which isn't calculated. Correlations that make electrons heavier are left out."], "structure": {"cell": {"a": 12.346, "b": 17.06, "c": 10.693, "beta": 123.97}, "sites": [["Ca", "2a", 0, 0, 0], ["Ca", "2a", 0.0172, 0, 0.3537], ["Ca", "2a", 0.2992, 0, 0.0365], ["Ca", "2a", 0.4074, 0, 0.658], ["Ca", "4b", 0.0322, 0.3037, 0.6526], ["Ca", "4b", 0.0538, 0.385, 0.3631], ["Ca", "4b", 0.2077, 0.2057, 0.0222], ["Ca", "4b", 0.3285, 0.3237, 0.3439], ["Ca", "4b", 0.3552, 0.3461, 0.7493], ["Ca", "4b", 0.4446, 0.1483, 0.9326], ["Mg", "2a", 0.6519, 0, 0.1672], ["Mg", "2a", 0.8402, 0, 0.5381], ["Mg", "4b", 0.1044, 0.0945, 0.6967], ["Mg", "4b", 0.1929, 0.1876, 0.5148], ["Mg", "4b", 0.2351, 0.4103, 0.9727], ["Mg", "4b", 0.2591, 0.0951, 0.3156], ["Mg", "4b", 0.5008, 0.3109, 0.1585], ["Ga", "2a", 0.683, 0, 0.6862]], "relaxed_in": "r²SCAN", "starting_structure": "a calculated one from the Alexandria database"}, "values": {"plasma_frequency_eV": 1.93, "rms_fermi_velocity_1e5_m_per_s": 2.4, "resistivity_times_mean_free_path_1e-16_ohm_m2": 34.6, "lowest_plasma_frequency_eV": 1.81, "highest_plasma_frequency_eV": 2.01, "resistivity_times_mean_free_path_along_best_axis_1e-16_ohm_m2": 32.3, "resistivity_times_mean_free_path_along_worst_axis_1e-16_ohm_m2": 37.2}, "ground_state": {"method": "r²SCAN", "program": "dft", "energy_above_hull_meV_per_atom": 70, "magnetic_order": "none"}, "notes_on_the_results": {"notes": ["The plasma frequency is 2.01 eV at 9° from a, 1.97 along b and 1.81 at 9° from the normal to the ab plane, with a root mean square of 1.93. On their own k-mesh, these sums have 0.80 states per eV and atom at the Fermi level.", "The resistivity times λ is 32.3 × 10⁻¹⁶ Ω m² at 8° from a, 34.6 along b and 37.2 at 8° from the normal to the ab plane, with a harmonic mean of 34.6."]}, "run_times": {"this_property": ["r²SCAN single point with band energies, 15 runs (29 atoms, 60 k-points): from 29 s (bands at 32 k-points) to 14 min (bands at 852 k-points) on 16 vCPUs, summing to 99 min.", "BoltzTraP2, band interpolation and Boltzmann transport, 5 runs (29 atoms, 16 bands): from 3 s (32 irreducible k-points) to 13 s (1,330 irreducible k-points) on 4 vCPUs (Intel Xeon), summing to 27 s.", "BoltzTraP2, band interpolation and Boltzmann transport (29 atoms, 16 bands, 3,408 irreducible k-points): 24 s on 32 vCPUs (AMD EPYC).", "Together these used 27 vCPU-hours."]}}